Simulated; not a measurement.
{"property": "adsorption energy", "adsorbate": "pyrrole", "adsorbate_name": "pyrrole", "adsorbate_formula": "C4H5N", "surface": "bare anatase TiO₂(101)", "series": ["Adsorption of aromatic rings on bare anatase TiO₂(101), changing the ring", "Adsorption of pyrrole on bare oxides, changing the oxide"], "definition": "The energy of the slab with one adsorbate, less those of the relaxed clean slab and the free adsorbate, so that a negative one means binding. It has no zero-point, thermal or spin–orbit term.", "method": "Plane-wave PAW DFT, with a dipole correction and Gaussian smearing of 0.01 eV, extrapolated to none. r²SCAN+rVV10 relaxed the slabs at a cutoff of 570 eV with the Γ point. rev-vdW-DF2, RPBE-D3, HSE06-D3 and ωB97M-V are self-consistent single points on those structures, at 510 eV (570 for ωB97M-V). D3 is the dftd3 library's, with zero damping for RPBE and Becke–Johnson damping for HSE06. The free adsorbate is in a box, at Γ, relaxed from a conformer that the learned potential OrbMol chose. The DFT code's cutoffs are the middle of a smooth edge, and its single points have its search for lower electronic states. The slab's runs have no spin, and that with the adsorbate was tested for a magnetic state.", "slab": "The slab was cut from the bulk crystal, with 4 corrugated layers, of which the lowest is held. Its back is bare and relaxed. Its cell has 96 O and 48 Ti, and one adsorbate on one side, which is 0.86 per nm².", "search": "The learned potential PET-MAD with D3 and another learned potential proposed poses from 240 starts and 64 further moves. DFT took a few steps in 10 trials, and went on to relax 4. The search was for the whole molecule, and didn't look for its reactions, whose products may lie much lower. Starts were put in contact, so a barrier may lie between the gas and a structure here.", "known_errors": "Against 25 measured energies of small molecules on bare MgO, TiO₂ and ZnO, r²SCAN+rVV10 passed our check. It missed them by 0.12 eV on average (20% of their mean), always binding too strongly, and changes between like cases by 0.08 eV (23%). The other methods' errors in the energies were 9% in rev-vdW-DF2, 17% in RPBE-D3, 24% in HSE06-D3 and 19% in ωB97M-V. In 76 adsorptions of molecules on silicon and, less often, its oxide and nitride, mostly weak ones, the mean differences from our values corrected to CCSD(T) were 8% (0.05 eV) for r²SCAN+rVV10, 10% for rev-vdW-DF2, 12% for ωB97M-V, 15% for RPBE-D3 and 17% for HSE06-D3. In 70 random cases, two searches that were at least as thorough as this one differed by over 0.05 eV in five (by up to 1.2 eV, or about 50%), and in a sixth only one of them found a minimum with the molecule whole. So a lower structure is missed in a few per cent or more. In 25 cases, 1.3 to 2 times the area moved the energy by 0.02 eV on average (1%), and 0.19 at most. In 27 cases on nine crystalline faces, a slab half as thick again moved it by 0.01 eV on average (1%) and 0.08 at most, but on rutile TiO₂(110) the thickness moved it by up to 0.3 eV (12%).", "adsorption_energy_eV": {"r²SCAN+rVV10": -0.89, "rev-vdW-DF2": -0.72, "RPBE-D3": -0.76, "HSE06-D3": -0.94, "ωB97M-V": -0.9}, "agreement": "The 5 functionals agree on the sign. They span 0.22 eV, or 25% of r²SCAN+rVV10's value.", "log10_of_the_desorption_rate_per_s": {"about": "Only an estimate, which takes the binding energy for the barrier. Its prefactor of 1e16 per second is assumed, and could be off by two or three powers of ten. Each 0.1 eV of error in the energy is about another, and r²SCAN+rVV10 mostly binds too strongly, so the true rate is probably higher, and may lie outside the range. A reaction may come first.", "150 °C": {"r²SCAN+rVV10": 5, "range_over_the_functionals": [5, 7]}, "300 °C": {"r²SCAN+rVV10": 8, "range_over_the_functionals": [8, 10]}}, "in_r²SCAN+rVV10": {"geometry": {"about": "A bond here is a distance within 0.4 Å of the sum of two covalent radii, or 0.3 Å with H.", "binding": "1 of its C is bonded to 1 Ti of the surface. It donates 1 hydrogen bond.", "bonds_to_the_surface": {"adsorbate C (which had bonds to 2 C and 1 H) to surface Ti (which had bonds to 5 O)": {"ang": [2.75], "bond_index_ICOBI": [0.12]}}, "hydrogen_bonds_ang": [{"adsorbate N–H···O": 2.11}], "height_of_its_lowest_C_over_the_outermost_O_ang": 1.78, "its_most_changed_bonds_free_and_adsorbed_ang": {"C–C": [[1.375, 1.387], [1.418, 1.424], [1.374, 1.371]], "C–N": [[1.369, 1.359], [1.369, 1.37]]}, "angles_free_and_adsorbed_deg": {"at its bonded C": [[107.4, 125.6, 126.9], [107.2, 125.8, 126.6]]}, "largest_move_in_the_slab_but_for_H_ang": {"Ti": 0.15}, "shortest_distance_to_its_periodic_images_ang": 6.35}, "parts_of_the_energy_eV": {"straining_the_slab": 0.16, "straining_the_adsorbate": 0.04, "between_its_periodic_images_without_the_slab": 0.0, "joining_the_two_in_those_shapes": -1.08}, "rVV10's_term_within_the_whole_eV": -0.33, "bader_charges_e": {"net_on_the_adsorbate's_atoms": 0.1, "at_its_closest_bonds_before_and_after": {"adsorbate C (which had bonds to 2 C and 1 H)": [-0.02, -0.12], "surface Ti (which had bonds to 5 O)": [2.29, 2.3]}}, "dipole_of_the_free_adsorbate_debye": 1.89, "shift_of_the_vacuum_level_on_adsorption_eV": -0.35, "other_relaxed_structures": [{"binding": "1 of its C is bonded to 1 Ti of the surface. It donates 1 hydrogen bond.", "closest_bonds": ["adsorbate C (which had bonds to 1 C, 1 H and 1 N) to surface Ti (which had bonds to 5 O), 2.59 Å"], "energy_from_the_same_zero_eV": -0.84}], "structure": {"about": "In Å, from the slab's nearest atom, with z along the outward normal.", "cell_ang": [[11.325, 0.0, 0.0], [0.0, 10.247, 0.0], [0.0, 0.0, 34.0]], "adsorbate": ["C -0.78 3.86 2.48", "C -1.96 3.20 2.02", "C -1.63 1.87 1.81", "N -0.32 1.72 2.14", "C 0.21 2.92 2.54", "H -0.68 4.90 2.72", "H -2.95 3.63 1.96", "H -2.23 1.04 1.48", "H 0.20 0.89 1.90", "H 1.25 3.00 2.82"], "nearest_atoms_of_the_slab": ["O 0.00 0.00 0.00", "O -3.79 0.02 0.02", "O -1.94 5.22 0.05", "Ti -1.90 3.55 -0.70", "O -3.81 3.03 -0.60", "O -1.91 1.59 -1.39", "O -0.01 3.04 -0.64", "Ti -3.79 1.21 -1.40", "Ti -0.03 1.20 -1.42", "O 1.87 5.14 0.04", "O -5.67 5.14 0.04", "Ti -0.02 -1.60 -0.88", "Ti 1.87 3.54 -0.83", "O 1.87 1.58 -1.39", "O -1.91 -2.07 -0.64", "Ti -3.80 -1.58 -0.86"]}}, "orbital_levels_from_the_vacuum_eV": {"about": "A thin slab's edges differ from a thick crystal's, and may be those of either face. An empty level within 1.2 eV of the vacuum is left out.", "r²SCAN+rVV10": {"clean_slab_over_the_whole_zone": {"highest_filled": -7.73, "lowest_empty": -4.96}, "free_adsorbate": {"highest_filled": -5.29}, "clean_slab_on_the_mesh": {"highest_filled": -7.85, "lowest_empty": -4.96}, "with_the_adsorbate_on_the_mesh": {"highest_filled": -5.99, "lowest_empty": -4.62, "shares_of_those_on_the_adsorbate": [0.94, 0.0]}}, "HSE06": {"clean_slab_over_the_whole_zone": {"highest_filled": -8.46, "lowest_empty": -4.55}, "free_adsorbate": {"highest_filled": -5.79}, "clean_slab_on_the_mesh": {"highest_filled": -8.58, "lowest_empty": -4.55}, "with_the_adsorbate_on_the_mesh": {"highest_filled": -6.43, "lowest_empty": -4.23, "shares_of_those_on_the_adsorbate": [0.94, 0.0]}}}, "runs_below": "They are those on the slab with its adsorbate, and any that ran out of memory. The references' had like inputs, and are left out with their warnings. The first steps were stopped after six on purpose, which the DFT code can call a failure.", "run_times": ["relaxations with a learned potential, and not DFT (154 atoms): 29 s on one shared H100.", "search for poses with the learned potential PET-MAD-S 1.6.0 and D3 (154 atoms): 1,866 s on 16 vCPUs (AMD EPYC).", "r²SCAN+rVV10 first steps from several poses in the DFT code, 3 runs (154 atoms): 211 to 858 s each on 8 vCPUs (AMD EPYC, Intel Xeon).", "r²SCAN+rVV10 relaxation, 4 runs (154 atoms): 509 to 1,096 s each on 8 vCPUs (Intel Xeon).", "r²SCAN+rVV10 single point, 2 runs (154 atoms): 501 to 622 s each on 8 vCPUs (AMD EPYC).", "rev-vdW-DF2 and RPBE single points (154 atoms): 62 s on 8 vCPUs (AMD EPYC).", "HSE06 single point (154 atoms): 1,145 s on 8 vCPUs (Intel Xeon).", "run in the DFT code that needed more memory: 1,190 s on 8 vCPUs (Intel Xeon).", "ωB97M-V single point (154 atoms): 1,446 s on 16 vCPUs (Intel Xeon)."]}